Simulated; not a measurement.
{"formula": "Rb2MnTe2", "space_group": "Ibam", "property": "Raman spectrum", "method": {"name": "harmonic modes at Γ, from force constants by displacements in r²SCAN+rVV10, and Raman tensors by perturbation theory in PBEsol, with Placzek's formula for a powder's areas at 532 nm and 300 K, off resonance", "program": "The DFT code, with our own scripts for the modes, their symmetries and their areas", "known_error": "In our tests on 11 magnets with a gap, ten of them with a U, half of 62 measured Raman lines were met within 1.2%, and nine in ten within 3.8%."}, "notes": ["Strongest means of largest area. Widths aren't calculated, and a narrow line may stand taller.", "At third order the DFT code takes a magnet only in a GGA without a U, whose gap is usually far too narrow, and the response may then be several times too large. So the lines' areas, the permittivity and any longitudinal frequency are unsettled, and nothing that rests on them counts as a value.", "Only a few kinds of bond are examined in naming a mode's motion, so it may also stretch others.", "Scattering by magnons is left out.", "The values leave out spin–orbit coupling.", "The remaining notes are on the crystal's structure and ground state.", "Without a U, the gap in r²SCAN+rVV10 of a compound with moments on an open d shell can be several times too narrow.", "With spin–orbit coupling a gap in r²SCAN+rVV10 is usually too narrow, so it needn't be nearer the real one than the gap without.", "r²SCAN+rVV10 can choose the wrong magnetic order, or give one to a crystal that really has none."], "caution": "Some of these results are doubtful; see the notes after them.", "values": {"lines_allowed_by_symmetry": 15, "strongest_line_cm-1": null, "strongest_line_percent_of_area": null, "strongest_line_efficiency_1e-9_per_cm_per_sr": null, "total_efficiency_1e-9_per_cm_per_sr": null, "lines": [{"frequency_cm-1": 43, "symmetry": "B1g", "area_percent_of_strongest": null, "kinetic_energy_and_motion": "Te 88%"}, {"frequency_cm-1": 50, "symmetry": "Ag", "area_percent_of_strongest": null, "kinetic_energy_and_motion": "Te 57%, Rb 43%"}, {"frequency_cm-1": 56, "symmetry": "B3g", "area_percent_of_strongest": null, "kinetic_energy_and_motion": "Rb 67%, Te 31%"}, {"frequency_cm-1": 58, "symmetry": "B1g", "area_percent_of_strongest": null, "kinetic_energy_and_motion": "Rb 80%, Te 16%"}, {"frequency_cm-1": 65, "symmetry": "B2g", "area_percent_of_strongest": null, "kinetic_energy_and_motion": "Te 50%, Rb 43%"}, {"frequency_cm-1": 71, "symmetry": "Ag", "area_percent_of_strongest": null, "kinetic_energy_and_motion": "Rb 81%, Te 19%"}, {"frequency_cm-1": 74, "symmetry": "B1g", "area_percent_of_strongest": null, "kinetic_energy_and_motion": "Rb 86%"}, {"frequency_cm-1": 82, "symmetry": "B3g", "area_percent_of_strongest": null, "kinetic_energy_and_motion": "Te 49%, Rb 31%, Mn 20%"}, {"frequency_cm-1": 85, "symmetry": "B2g", "area_percent_of_strongest": null, "kinetic_energy_and_motion": "Rb 56%, Te 28%, Mn 16%"}, {"frequency_cm-1": 86, "symmetry": "Ag", "area_percent_of_strongest": null, "kinetic_energy_and_motion": "Rb 75%, Te 25%"}, {"frequency_cm-1": 91, "symmetry": "B1g", "area_percent_of_strongest": null, "kinetic_energy_and_motion": "Te 62%, Rb 21%, Mn 16%"}, {"frequency_cm-1": 128, "symmetry": "Ag", "area_percent_of_strongest": null, "kinetic_energy_and_motion": "Te 98%"}, {"frequency_cm-1": 161, "symmetry": "B3g", "area_percent_of_strongest": null, "kinetic_energy_and_motion": "Mn 78%, Te 20%; stretches Mn–Te"}, {"frequency_cm-1": 162, "symmetry": "B2g", "area_percent_of_strongest": null, "kinetic_energy_and_motion": "Mn 76%, Te 22%; stretches Mn–Te"}, {"frequency_cm-1": 196, "symmetry": "B1g", "area_percent_of_strongest": null, "kinetic_energy_and_motion": "Mn 76%, Te 23%; stretches Mn–Te"}], "optical_modes_by_where_symmetry_allows_them": {"Raman": "4Ag + 5B1g + 3B2g + 3B3g", "infrared": "2B1u + 4B2u + 4B3u", "neither Raman nor infrared": "2Au"}, "mean_electronic_permittivity_in_PBEsol": null}, "structure": {"cell": {"a": 7.63, "b": 14.612, "c": 6.951}, "sites": [["Rb", "8j", 0.173, 0.3558, 0], ["Mn", "4a", 0, 0, 0.25], ["Te", "8j", 0.1921, 0.105, 0]], "relaxed_in": "r²SCAN+rVV10", "starting_structure": "a measured one from the Crystallography Open Database"}, "ground_state": {"method": "r²SCAN+rVV10", "program": "dft", "energy_above_hull_meV_per_atom": 0, "magnetic_order": "antiferromagnetic"}, "notes_on_the_results": {"notes": ["Its lines under 50 cm⁻¹ aren't counted among the strongest, in the shares or in the efficiencies. They lie close to the laser's own line, and their areas go nearly as the inverse square of an unsure frequency. As calculated, and in percent of the strongest line above 50 cm⁻¹, those areas are under 1 at 43 and 23 at 50 cm⁻¹.", "By the unsettled areas, the line of largest area above 50 cm⁻¹, at 128 cm⁻¹ and of symmetry Ag, has an efficiency of 453 × 10⁻⁹ per cm and steradian, and 40% of the area of all the lines above 50 cm⁻¹. Together, they have 1124 × 10⁻⁹ per cm and steradian.", "The line at 86 cm⁻¹ is 66% as strong as the strongest, so the calculation's error could make them change places.", "In the vibration at 128 cm⁻¹, with the largest move of an atom taken as 0.1 Å, the first-order changes of length include +0.08 Å for Mn–Te (2.74 Å long) and −0.09 to +0.07 Å for Rb–Te (3.67 to 4.00 Å long, and changing most at 3.67).", "With a least direct gap of only 1.93 eV in PBEsol, the Raman strengths are rough, and in our test a gap of 1.2 eV gave ZnO the wrong strongest line. They grow fast as a gap narrows, so any error in the gap shows in them, and a laser of 2.33 eV that is near the real gap, or above it, gives other strengths, by resonance.", "A separate calculation of its harmonic spectrum, by frozen waves, found no imaginary mode at its own wavevectors."]}, "run_times": {"this_property": ["r²SCAN+rVV10 finite-difference Γ-point phonons with their ground state (10 atoms, 48 k-points, spin-polarised): 3.1 min on 16 vCPUs (AMD EPYC).", "PBEsol single point, 3 runs (10 atoms, spin-polarised): from 21 s (32 k-points) to 40 s (120 k-points) on 4 vCPUs (Intel Xeon), summing to 85 s.", "PBEsol DFPT Raman tensors and χ⁽²⁾ with their ground state (10 atoms, 4×4×4 k-mesh, 288-point k-mesh for the field's response in a reduced basis, spin-polarised): 75 min on 16 vCPUs (Intel Xeon).", "PBEsol single point with band energies (10 atoms, 120 k-points, bands at 31 k-points, spin-polarised): 11 s on 16 vCPUs (AMD EPYC).", "PBEsol single point with band energies, 2 runs (10 atoms, 120 k-points, spin-polarised): 61 s (bands at 12 k-points) and 62 s (bands at 10 k-points) on 4 vCPUs (Intel Xeon).", "Together these used 21 vCPU-hours."]}}